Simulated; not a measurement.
{"formula": "Ba6Y2Ga4O15", "space_group": "P2/c", "property": "electric field gradients and quadrupole couplings", "method": {"name": "r²SCAN", "program": "dft", "known_error": "In our tests on 74 crystals, 83 quadrupole couplings of various elements lay typically 10% from the measured ones, and within 25% four times in five, though small ones can be far off."}, "notes": ["The gradients are for atoms at rest. Vzz is the tensor's principal value of largest size. A coupling is the size of eQVzz/h, for the isotope's tabulated quadrupole moment Q (Stone, IAEA, INDC(NDS)-0833, 2021). A site's number counts its element's sites in the structure's order.", "The remaining notes are on the crystal's structure and ground state.", "The gap in r²SCAN is typically 20 to 30% too narrow, by our tests."], "structure": {"cell": {"a": 7.956, "b": 5.973, "c": 18.48, "beta": 91.27}, "sites": [["Ba", "2e", 0, 0.2212, 0.25], ["Ba", "2f", 0.5, 0.1719, 0.25], ["Ba", "4g", 0.0268, 0.2508, 0.5904], ["Ba", "4g", 0.5005, 0.2546, 0.9209], ["Y", "4g", 0.2466, 0.2482, 0.4103], ["Ga", "4g", 0.2296, 0.2737, 0.7665], ["Ga", "4g", 0.2452, 0.2454, 0.0582], ["O", "2e", 0, 0.6976, 0.25], ["O", "4g", 0.048, 0.2666, 0.1092], ["O", "4g", 0.2325, 0.014, 0.5029], ["O", "4g", 0.2322, 0.4824, 0.9917], ["O", "4g", 0.2478, 0.0507, 0.8368], ["O", "4g", 0.2771, 0.457, 0.3094], ["O", "4g", 0.3113, 0.1675, 0.6828], ["O", "4g", 0.4671, 0.2556, 0.0903]], "relaxed_in": "r²SCAN", "starting_structure": "a calculated one from the Materials Project"}, "values": {"sites": {"Ba1": {"Vzz_1e21_V_per_m2": -15.8, "asymmetry": 0.64, "isotope": "137Ba", "quadrupole_coupling_size_MHz": 90.2, "highest_NQR_line_MHz": 48.1}, "Ba2": {"Vzz_1e21_V_per_m2": 10.8, "asymmetry": 0.55, "isotope": "137Ba", "quadrupole_coupling_size_MHz": 61.5, "highest_NQR_line_MHz": 32.2}, "Ba3": {"Vzz_1e21_V_per_m2": 3.49, "asymmetry": 0.19, "isotope": "137Ba", "quadrupole_coupling_size_MHz": 19.9, "highest_NQR_line_MHz": 10.0}, "Ba4": {"Vzz_1e21_V_per_m2": -10.6, "asymmetry": 0.27, "isotope": "137Ba", "quadrupole_coupling_size_MHz": 60.3, "highest_NQR_line_MHz": 30.5}, "Y": {"Vzz_1e21_V_per_m2": 5.93, "asymmetry": 0.78}, "Ga1": {"Vzz_1e21_V_per_m2": -7.48, "asymmetry": 0.48, "Vzz_axis": "at 18° to its shortest bond (to O)", "isotope": "69Ga", "quadrupole_coupling_size_MHz": 30.9, "highest_NQR_line_MHz": 16.1}, "Ga2": {"Vzz_1e21_V_per_m2": -5.45, "asymmetry": 0.55, "Vzz_axis": "at 24° to its shortest bond (to O)", "isotope": "69Ga", "quadrupole_coupling_size_MHz": 22.5, "highest_NQR_line_MHz": 11.8}, "O1": {"Vzz_1e21_V_per_m2": 7.23, "asymmetry": 0.01, "isotope": "17O", "quadrupole_coupling_size_MHz": 4.48, "highest_NQR_line_MHz": 1.34}, "O2": {"Vzz_1e21_V_per_m2": 6.45, "asymmetry": 0.29, "isotope": "17O", "quadrupole_coupling_size_MHz": 4.0, "highest_NQR_line_MHz": 1.18}, "O3": {"Vzz_1e21_V_per_m2": 3.84, "asymmetry": 0.17, "isotope": "17O", "quadrupole_coupling_size_MHz": 2.37, "highest_NQR_line_MHz": 0.708}, "O4": {"Vzz_1e21_V_per_m2": 3.77, "asymmetry": 0.38, "isotope": "17O", "quadrupole_coupling_size_MHz": 2.33, "highest_NQR_line_MHz": 0.681}, "O5": {"Vzz_1e21_V_per_m2": 4.29, "asymmetry": 0.14, "isotope": "17O", "quadrupole_coupling_size_MHz": 2.65, "highest_NQR_line_MHz": 0.793}, "O6": {"Vzz_1e21_V_per_m2": 5.26, "asymmetry": 0.32, "isotope": "17O", "quadrupole_coupling_size_MHz": 3.26, "highest_NQR_line_MHz": 0.958}, "O7": {"Vzz_1e21_V_per_m2": 5.7, "asymmetry": 0.06, "isotope": "17O", "quadrupole_coupling_size_MHz": 3.53, "highest_NQR_line_MHz": 1.06}, "O8": {"Vzz_1e21_V_per_m2": 5.9, "asymmetry": 0.06, "isotope": "17O", "quadrupole_coupling_size_MHz": 3.65, "highest_NQR_line_MHz": 1.09}}}, "ground_state": {"method": "r²SCAN", "program": "dft", "energy_above_hull_meV_per_atom": 0, "magnetic_order": "none"}, "notes_on_the_results": {"notes": ["By Löwdin's projections, Ga1's p orbital along the axis of Vzz holds 0.48 electrons, and the two across it 0.45 each on average; Ga2's p orbital along the axis of Vzz holds 0.48 electrons, and the two across it 0.45 each on average. These counts move charge from anions to cations, so they compare only between sites with like neighbours, and to about 0.03 electron. In our tests an imbalance of under 0.2 electron followed the gradient poorly."]}, "run_times": {"this_property": ["r²SCAN single point with electric field gradients (54 atoms, 50 k-points): 36 s on 16 vCPUs (AMD EPYC).", "r²SCAN single point (54 atoms, 50 k-points): 58 s on 16 vCPUs (AMD EPYC).", "Together these used 25 vCPU-minutes."]}}